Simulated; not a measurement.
{"series": "Rh(acac)(cod)* + O* → Rh(CH3C(O)CHC(CH2)O)(cod)* + OH* (acac is acetylacetonate, C5H7O2) (cod is 1,5-cyclooctadiene, C8H12), on the clean faces of conductors", "what_changes": "the face", "about": "These values are gathered from the members' own records, and the series may have further members that aren't given here. A pair of members is compared in the methods that have both. The methods disagree on it if two put it in opposite orders, each by more than any stated margin, and it's otherwise too close to tell if one is within that margin. Signs are counted likewise. A percentage is null where the mean size is within the margin. Agreement between methods doesn't show that they're right.", "quantities": [{"quantity": "the reaction's energy, in eV", "methods_and_checks": ["Plane-wave PAW DFT. rev-vdW-DF2 made the structures and vibrations, from starts that learned potentials proposed, and r²SCAN+rVV10, optB88-vdW and RPBE are single points on those structures. optB88-vdW is close kin to rev-vdW-DF2, so their agreement shows little, and RPBE has no dispersion, so it binds large fragments too weakly. A star marks what is adsorbed. Each fragment is alone in its cell on a clean face, where a film that grows is crowded and rough. Energies are electronic, with no zero-point energy unless they say so. Against 9 binding energies of H, O and small molecules on Ru, Rh and Ir, derived from measurements, the mean absolute error was 0.33 eV (29% of the mean size) in rev-vdW-DF2, 0.49 (43%) in r²SCAN+rVV10, 0.33 (29%) in optB88-vdW and 0.29 (25%) in RPBE. In rev-vdW-DF2, all of them were too strong. RPBE's error is mostly that of NH₃ and two alkanes, which it binds too weakly or not at all. In rev-vdW-DF2, 7 differences between them of over 0.2 eV (0.61 on average) were 25% off, and 100% had the right sign. So rev-vdW-DF2 missed our pass mark (0.2 eV and 25%, with differences under 50% off and 85% right in sign). Trends between faces are barely tested. No measured case had a halogen, a precursor or a large ligand, or was on Mo or a compound. In all 26 whole reactions that were checked against tabulated enthalpies (of metal halides, carbonyls and RuO₄), all four methods put the way from the gaseous precursor to the film too far uphill, by a mean 1.6 to 1.9 eV a molecule (47% to 57% of the mean size). Their spread doesn't show this error, and how it's shared among the steps is unknown."], "members": [{"member": "Rh(100)", "note": "Rh(CH3C(O)CHC(CH2)O)(cod)* is 0.20 eV higher in rev-vdW-DF2 in the lowest pose found with no bond past the usual limit.", "rev-vdW-DF2": -0.33, "r²SCAN+rVV10": -0.32, "optB88-vdW": -0.35, "RPBE": -0.5}, {"member": "Rh(111)", "note": "Rh(acac)(cod)* is taken as it lands from the gas, with no full bond from its Rh to the slab. A form with one may be much lower, and may be the one in which it lands on another face.", "rev-vdW-DF2": -0.01, "r²SCAN+rVV10": -0.15, "optB88-vdW": 0.03, "RPBE": 0.12}, {"member": "Rh(211)", "rev-vdW-DF2": -0.64, "r²SCAN+rVV10": -0.74, "optB88-vdW": -0.59, "RPBE": -0.46}], "agreement": {"margin": 0.05, "all methods but RPBE": {"on_each_member's_sign": {"agree": 2, "disagree": 0, "too_close_to_tell": 1}, "on_each_pair's_order": {"agree": 3, "disagree": 0}}, "all methods": {"on_each_member's_sign": {"agree": 2, "disagree": 1}, "on_each_pair's_order": {"agree": 2, "disagree": 0, "too_close_to_tell": 1}}, "r²SCAN+rVV10 against rev-vdW-DF2": {"on_each_member's_sign": {"agree": 2, "disagree": 0, "too_close_to_tell": 1}, "on_each_pair's_order": {"agree": 3, "disagree": 0}, "mean_difference": -0.0767, "mean_absolute_difference_as_percent_of_the_mean_size": 25.5, "mean_absolute_difference_in_changes_between_members_as_percent_of_their_mean_size": 23.8}, "optB88-vdW against rev-vdW-DF2": {"on_each_member's_sign": {"agree": 2, "disagree": 0, "too_close_to_tell": 1}, "on_each_pair's_order": {"agree": 3, "disagree": 0}, "mean_difference": 0.0233, "mean_absolute_difference_as_percent_of_the_mean_size": 11.2, "mean_absolute_difference_in_changes_between_members_as_percent_of_their_mean_size": 11.1}, "RPBE against rev-vdW-DF2": {"on_each_member's_sign": {"agree": 2, "disagree": 0, "too_close_to_tell": 1}, "on_each_pair's_order": {"agree": 2, "disagree": 0, "too_close_to_tell": 1}, "mean_difference": 0.0467, "mean_absolute_difference_as_percent_of_the_mean_size": 49.0, "mean_absolute_difference_in_changes_between_members_as_percent_of_their_mean_size": 55.6}}}, {"quantity": "the barrier, as the rise from the reactants to the highest of them, the top and the products, in eV", "methods_and_checks": ["Plane-wave PAW DFT. rev-vdW-DF2 made the structures and vibrations, from starts that learned potentials proposed, and r²SCAN+rVV10, optB88-vdW and RPBE are single points on those structures. optB88-vdW is close kin to rev-vdW-DF2, so their agreement shows little, and RPBE has no dispersion, so it binds large fragments too weakly. A star marks what is adsorbed. Each fragment is alone in its cell on a clean face, where a film that grows is crowded and rough. Energies are electronic, with no zero-point energy unless they say so. Against 15 barriers of small molecules on Ru, Rh, Ir and NiAl, derived from measurements (three are those of functionals that match molecular beams, one of them RPBE), the mean absolute error was 0.41 eV (46% of the mean size) in rev-vdW-DF2, 0.50 (55%) in r²SCAN+rVV10, 0.35 (39%) in optB88-vdW and 0.16 (18%) in RPBE. On average rev-vdW-DF2 put the 7 from the gas 0.56 eV (77%) too low, the 5 splittings on the surface 0.29 eV (31%) too low and the 3 recombinations 0.28 eV (22%) too high. In rev-vdW-DF2, 29 differences between them of over 0.2 eV (0.87 on average) were 58% off, and 86% had the right sign. So rev-vdW-DF2 missed our pass mark (0.2 eV and 25%, with differences under 50% off and 85% right in sign). RPBE met it. Trends between faces are barely tested. No measured case had a halogen, a precursor or a large ligand, or was on Mo or a silicide. In all 26 whole reactions that were checked against tabulated enthalpies (of metal halides, carbonyls and RuO₄), all four methods put the way from the gaseous precursor to the film too far uphill, by a mean 1.6 to 1.9 eV a molecule (47% to 57% of the mean size). Their spread doesn't show this error, and how it's shared among the steps is unknown."], "members": [{"member": "Rh(100)", "note": "Rh(CH3C(O)CHC(CH2)O)(cod)* is 0.20 eV higher in rev-vdW-DF2 in the lowest pose found with no bond past the usual limit.", "rev-vdW-DF2": 0.96, "r²SCAN+rVV10": 1.0, "optB88-vdW": 1.01, "RPBE": 1.03}, {"member": "Rh(111)", "note": "Rh(acac)(cod)* is taken as it lands from the gas, with no full bond from its Rh to the slab. A form with one may be much lower, and may be the one in which it lands on another face.", "rev-vdW-DF2": 1.04, "r²SCAN+rVV10": 1.08, "optB88-vdW": 1.05, "RPBE": 1.06}, {"member": "Rh(211)", "rev-vdW-DF2": 1.1, "r²SCAN+rVV10": 1.12, "optB88-vdW": 1.11, "RPBE": 1.27}], "agreement": {"margin": 0.05, "all methods but RPBE": {"on_each_member's_sign": {"agree": 3, "disagree": 0}, "on_each_pair's_order": {"agree": 1, "disagree": 0, "too_close_to_tell": 2}}, "all methods": {"on_each_member's_sign": {"agree": 3, "disagree": 0}, "on_each_pair's_order": {"agree": 1, "disagree": 0, "too_close_to_tell": 2}}, "r²SCAN+rVV10 against rev-vdW-DF2": {"on_each_member's_sign": {"agree": 3, "disagree": 0}, "on_each_pair's_order": {"agree": 2, "disagree": 0, "too_close_to_tell": 1}, "mean_difference": 0.0333, "mean_absolute_difference_as_percent_of_the_mean_size": 3.2, "mean_absolute_difference_in_changes_between_members_as_percent_of_their_mean_size": 14.3}, "optB88-vdW against rev-vdW-DF2": {"on_each_member's_sign": {"agree": 3, "disagree": 0}, "on_each_pair's_order": {"agree": 2, "disagree": 0, "too_close_to_tell": 1}, "mean_difference": 0.0233, "mean_absolute_difference_as_percent_of_the_mean_size": 2.3, "mean_absolute_difference_in_changes_between_members_as_percent_of_their_mean_size": 28.6}, "RPBE against rev-vdW-DF2": {"on_each_member's_sign": {"agree": 3, "disagree": 0}, "on_each_pair's_order": {"agree": 2, "disagree": 0, "too_close_to_tell": 1}, "mean_difference": 0.0867, "mean_absolute_difference_as_percent_of_the_mean_size": 8.4, "mean_absolute_difference_in_changes_between_members_as_percent_of_their_mean_size": 107.1}}}]}